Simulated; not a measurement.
{"formula": "Pu2Br4Cl", "space_group": "R-3m", "property": "magnetic ground state among collinear orders", "method": {"name": "r²SCAN+rVV10", "program": "dft", "known_error": "On compounds of Ce, Yb and the actinides in our tests, it told rightly whether a magnet has a net moment or is an antiferromagnet in 29 of 41, and gave moments to 30 of 43 that have no magnetic order."}, "notes": ["The moments are spins alone, and a site's is that within a sphere whose radius is about 0.4 of its atom's shortest bond.", "A label such as Br2 counts that element's sites, in the structure's order.", "The values with spin–orbit coupling rest on a further run, with no atom moved and the spins started along c. All the others leave it out. A small change in an actinide's spin doesn't show that the coupling matters little.", "The polarisation is averaged over about 0.1 eV.", "A partly filled 5f shell has several states in r²SCAN, and a calculation can end in one that is up to 0.1 eV per atom above the lowest, with another gap and another ranking of the magnetic orders. In our tests, r²SCAN's volumes for metals with moments on plutonium ran from 6% too small to 10% too large. In our tests, r²SCAN put plutonium's dihalides, Pu₂Cl₅ and Pu₂Br₅ 50 to 150 meV per atom below mixtures of the metal and the trihalide. That is doubtful, since a study of the phase diagram of Pu and PuCl₃ found no lower chloride (Los Alamos report LADC-5728).", "The moments on plutonium are the spins alone, without the orbital moment, which opposes the spin and is usually as large or larger. The real moments on plutonium, and their order, may be quite different, and in many such metals they vanish. With five 5f electrons plutonium's real moment is about 1 μB at most, and with six it is zero, so a larger spin here doesn't mean a larger real moment.", "Without a U, r²SCAN+rVV10 can turn an insulating oxide or halide with moments into a metal.", "r²SCAN+rVV10 can give a metal moments that are too large, or that the real one lacks, and can choose the wrong order."], "caution": "Some of these results are doubtful; see the notes after them.", "values": {"magnetic_order": "ferromagnetic", "kind_of_order_is_decided_in_this_method": false, "net_moment_μB_per_formula_unit": 11.0, "magnetisation_T": 0.58, "site_moments_μB": {"Pu": 5.1, "Br2": -0.03}, "spin_polarisation_at_fermi_level_percent": 100, "whole_band_gap_of_the_insulating_spin_eV": 4.74, "with_spin_orbit": {"sizes_of_spin_moments_μB": {"Pu": 4.94}, "net_spin_moment_μB_per_formula_unit": 10.73}, "without_it_on_the_same_k_points": {"sizes_of_spin_moments_μB": {"Pu": 5.1}, "net_spin_moment_μB_per_formula_unit": 11.0}, "list_of_orders_from_another_structure_or_filling": [{"order": "spins opposed in 2/3 of the Pu–Pu pairs at 5.11 Å, 1/3 at 5.19 Å and none at 5.46 Å", "energy_meV_per_magnetic_atom": -40}, {"order": "spins opposed in 2/3 of the Pu–Pu pairs at 5.11 Å, 2/3 at 5.19 Å and none at 5.46 Å", "energy_meV_per_magnetic_atom": -36}, {"order": "spins opposed in 2/3 of the Pu–Pu pairs at 5.11 Å, 1/3 at 5.19 Å and all at 5.46 Å", "energy_meV_per_magnetic_atom": -26}, {"order": "spins opposed in 2/3 of the Pu–Pu pairs at 5.11 Å, 2/3 at 5.19 Å and all at 5.46 Å", "energy_meV_per_magnetic_atom": -23}, {"order": "parallel spins", "energy_meV_per_magnetic_atom": 0}]}, "structure": {"cell": {"a": 5.113, "c": 29.262}, "sites": [["Pu", "6c", 0, 0, 0.0935], ["Br", "6c", 0, 0, 0.201], ["Br", "6c", 0, 0, 0.4004], ["Cl", "3a", 0, 0, 0]], "relaxed_in": "r²SCAN+rVV10", "starting_structure": "a calculated one from the Alexandria database"}, "ground_state": {"method": "r²SCAN+rVV10", "program": "dft", "energy_above_hull_meV_per_atom": 67}, "notes_on_the_results": {"notes": ["By their coarse meshes of k-points, the list's energies can be several meV off.", "The magnetic order is undecided, since the lowest states are too close to rank with confidence. One of them has opposed spins and no net moment, and the values are for another. The pairs that Cl bridges at over 140° are Pu–Cl–Pu at 5.47 Å (180°).", "This is the lowest state found from ten collinear starts. The list's distances and energies, per Pu, are from rougher runs with fewer k-points, on the structure to which parallel spins first relaxed. With the two compared states relaxed and with the full k-points, the best other state lies 2.4 meV per Pu higher. The list leaves out further states, from +6.2 up.", "Parallel spins gain 37 meV per Pu on leaving the crystal's symmetry, under which the electrons share a degenerate level's orbitals equally. That comes from filling some of those orbitals rather than others, together with the distortion, and mostly from the filling if the atoms hardly move.", "Spin–orbit coupling, which the search of orders leaves out, splits an f shell's levels by itself, so the real crystal may gain nothing by distorting.", "A distortion to a lower symmetry strains the crystal by up to 1.0% and shifts atoms by up to 0.01 Å, which is averaged out in the structure that is given.", "The list is from before parallel spins gained 37 meV per Pu, so its differences hold much of that gain, and aren't couplings of the spins.", "It is a half-metal, with its gap in the minority spin. DFT can miss strong correlation in the 5f bands of plutonium, so the real states at the Fermi level may be quite different."]}}